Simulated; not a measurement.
{"formula": "DyMnSi", "space_group": "Pnma", "property": "plasma frequency and Fermi velocity", "method": {"name": "r²SCAN", "program": "Our DFT code and BoltzTraP2 26.3.1", "known_error": "In our tests on 28 metals, its plasma frequencies missed the measured ones by 13% in the median and were mostly too high, most of all in the magnets Fe and FeSn, at 1.7 and 2.6 times the measured."}, "notes": ["BoltzTraP2 interpolated the bands from 1050 irreducible k-points. The sums over the Fermi surface are at 300 K, without spin–orbit coupling. The plasma frequency is Drude's, unscreened. All electrons are taken to have one mean free path λ, which isn't calculated. Correlations that make electrons heavier are left out.", "These are the figures of the magnetic order that is given, and can change much with that order.", "The remaining notes are on the crystal's structure and ground state.", "A real form can lie above another if it is made at high pressure or temperature. DFT can also misrank two forms, as r²SCAN puts rutile above anatase, and hcp Co above bcc.", "Dy is calculated as trivalent, with its 4f electrons held in the core, so their moment and levels are left out. Its PAW file is pslibrary's, regenerated with an added f projector that was set by agreement with VASP.", "A non-collinear magnetic order, of which none was calculated, may be lower.", "r²SCAN can give a metal moments that are too large, or that the real one lacks, and can choose the wrong order.", "r²SCAN's large moments on Mn made several metals' volumes over 5% too large in our tests."], "caution": "The crystal's structure or ground state is in some doubt; see the notes after the results.", "structure": {"cell": {"a": 6.964, "b": 4.121, "c": 7.931}, "sites": [["Dy", "4c", 0.0171, 0.25, 0.1844], ["Mn", "4c", 0.1456, 0.25, 0.5626], ["Si", "4c", 0.2796, 0.25, 0.8865]], "relaxed_in": "r²SCAN", "starting_structure": "a calculated one from the Materials Project"}, "values": {"plasma_frequency_eV": 1.89, "rms_fermi_velocity_1e5_m_per_s": 1.85, "resistivity_times_mean_free_path_1e-16_ohm_m2": 27.6, "lowest_plasma_frequency_eV": 1.58, "highest_plasma_frequency_eV": 2.2, "resistivity_times_mean_free_path_along_best_axis_1e-16_ohm_m2": 20.4, "resistivity_times_mean_free_path_along_worst_axis_1e-16_ohm_m2": 35.8}, "ground_state": {"method": "r²SCAN", "program": "our DFT code", "energy_above_hull_meV_per_atom": 7, "magnetic_order_without_4f_moments": "antiferromagnetic"}, "notes_on_the_results": {"notes": ["The plasma frequency is 2.20 eV along c, 1.83 along a and 1.58 along b, with a root mean square of 1.89. On their own k-mesh, these sums have 0.76 states per eV and atom at the Fermi level.", "The resistivity times λ is 20.4 × 10⁻¹⁶ Ω m² along c, 31.4 along a and 35.8 along b, with a harmonic mean of 27.6.", "The remaining notes are on the crystal's structure and ground state.", "The crystal lies 7 meV per atom above another structure of this formula, one built by analogy with a form of YMnSi, in space group P4/nmm."]}, "run_times": {"this_property": ["Our DFT code, r²SCAN single point with band energies, 8 runs (12 atoms, 400 k-points, spin-polarised): from 48 s (bands at 69 k-points) to 98 s (bands at 525 k-points) on 16 vCPUs (AMD EPYC), summing to 9.6 min.", "BoltzTraP2, band interpolation and Boltzmann transport, 4 runs (12 atoms): from 4 s (10 bands, 69 irreducible k-points) to 11 s (14 bands, 1,050 irreducible k-points) on 4 vCPUs (AMD EPYC), summing to 24 s.", "Together these used 2.6 vCPU-hours."]}}